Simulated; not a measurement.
{"formula": "Sr3Mg3Al8", "space_group": "Immm", "property": "orbital make-up of the electronic states", "method": {"name": "r²SCAN, with Löwdin's projections of the states", "program": "our DFT code", "known_error": "In our tests on 61 crystals, our DFT code and VASP agreed within 0.05 eV on a centre and 1 point on a share nine times in ten, but another choice of orbitals often changes a share by 10 to 60% of itself, and typically moves a centre by 0.1 eV, or by 0.3 for an early metal's d and 0.7 for a metal's p."}, "notes": ["Our DFT code projects the states on free atoms' orbitals, made orthogonal by Löwdin's method, and our own script averages over energy, so counts and shares are approximate.", "A shell's centre is the mean energy of the middle 80% of its filled states, over all its element's atoms, and its marks are the means around their 10% and 90% points. Its count includes its share of the bonds, so a formally empty shell has one too.", "Energies are from the Fermi level, and states are counted down to −17 eV. A shell may have gaps between its marks, so its centre is a mean and needn't be a level. Weight in a distant band can pull a mark far out, and the centre too.", "Densities of states are of both spins, and are converged to about 5%, except beside narrow peaks and in dips. Those at the Fermi level are averaged over about 0.1 eV, so beside a steep edge they take in its tail.", "The rest of the states lies in shells that aren't named, such as most elements' outer s, or in no orbital, as between the atoms. Most metals' empty p shells aren't projected on, so their neighbours' counts and shares take in part of that weight.", "The empty d shell of Sr is projected on for the shares, and not for the counts.", "The d shell of Sr is wide enough to take in part of the neighbours' states, so its weight at the Fermi level can be too high."], "structure": {"cell": {"a": 4.572, "b": 10.333, "c": 13.947}, "sites": [["Sr", "2a", 0, 0, 0], ["Sr", "4i", 0, 0, 0.3023], ["Mg", "2d", 0.5, 0, 0.5], ["Mg", "4h", 0, 0.2036, 0.5], ["Al", "8l", 0, 0.2706, 0.1524], ["Al", "8l", 0, 0.3686, 0.3375]], "relaxed_in": "r²SCAN", "starting_structure": "a calculated one from the Alexandria database"}, "values": {"filled_shells": {"Al 3p": {"electrons_per_atom": 2.6, "centre_eV": -2.55, "lower_mark_eV": -6.0, "upper_mark_eV": -0.7}}, "states_at_the_fermi_level_per_eV_per_atom": 0.28, "mean_states_per_eV_per_atom_in_ranges_from_the_fermi_level": {"−1.5 to 0 eV": 0.44, "−0.3 to 0 eV": 0.27, "0 to 0.3 eV": 0.32, "0 to 1.5 eV": 0.39}, "shares_at_the_fermi_level_percent": {"Al 3p": 52, "Sr 4d": 26, "the rest": 21}, "states_at_the_fermi_level_per_eV_per_atom_of_its_element": {"Sr 4d": 0.34, "Al 3p": 0.25}}, "ground_state": {"method": "r²SCAN", "program": "our DFT code", "energy_above_hull_meV_per_atom": 12, "magnetic_order": "none"}, "notes_on_the_results": {"notes": ["Within 1.5 eV of the Fermi level the density of states, per eV and atom and averaged over about 0.1 eV, is highest (0.61) at −1.40 eV. Within 1.5 eV of the Fermi level it is lowest (0.27) at −0.15 eV."]}, "run_times": {"this_property": ["Our DFT code, r²SCAN single point with density of states, 2 runs (14 atoms, 9×9×9 k-mesh, 16×16×16 k-mesh for the density of states): 69 to 78 s each on 16 vCPUs (AMD EPYC).", "Of these, the runs added for the analysis of the shells (methods run: r²SCAN) used 21 vCPU-minutes.", "Of these, the runs added for the analysis of the Fermi level (methods run: r²SCAN) used 18 vCPU-minutes.", "A calculation may also rest on runs that weren't added for it."]}}